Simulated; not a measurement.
{"formula": "MgFeF6", "space_group": "P-1", "property": "magnetic ground state among collinear orders", "method": {"name": "r²SCAN+U (U = 2.5 eV on Fe)", "program": "dft", "known_error": "On oxides and halides with a U in our tests, it told rightly whether a magnet has a net moment or is an antiferromagnet in 158 of 184, missed measured ordered moments by 0.3 μB on average, and gave an order to 10 of 11 that really have none. Its competing phases and elements may have used one too. Put on one zero, their energies agreed within 0.13 meV per atom in nine of ten, but about one magnetic run in fifty ended in another state."}, "notes": ["The moments are spins alone, and a site's is that within a sphere whose radius is about 0.4 of its atom's shortest bond.", "A label such as F2 counts that element's sites, in the structure's order.", "In our tests on five chlorides and bromides, the gap in r²SCAN with a U was up to 1.5 eV too narrow. We have tested no fluoride, whose gap may be several eV too narrow.", "With a U, an order of the d orbitals can distort a crystal far more than it really does."], "caution": "Some of these results are doubtful; see the notes after them.", "values": {"magnetic_order": "antiferromagnetic", "kind_of_order_is_decided_in_this_method": true, "net_moment_μB_per_formula_unit": 0.0, "site_moments_μB": {"Fe": [3.32, -3.32], "F2": [0.14, -0.14]}, "list_of_orders": [{"order": "the ground state's order (spins opposed in all of the Fe–Fe pairs at 4.94 Å, none at 4.98 Å, all at 5.22 Å and none at 5.27 Å)", "energy_meV_per_magnetic_atom": -1.8}, {"order": "spins opposed in all of the Fe–Fe pairs at 4.94 Å, none at 4.98 Å, none at 5.22 Å and all at 5.27 Å", "energy_meV_per_magnetic_atom": -1.3}, {"order": "spins opposed in all of the Fe–Fe pairs at 4.94 Å, all at 4.98 Å, all at 5.22 Å and none at 5.27 Å", "energy_meV_per_magnetic_atom": -0.9}, {"order": "spins opposed in none of the Fe–Fe pairs at 4.94 Å, all at 4.98 Å, none at 5.22 Å and none at 5.27 Å", "energy_meV_per_magnetic_atom": -0.6}, {"order": "parallel spins", "energy_meV_per_magnetic_atom": 0}]}, "structure": {"cell": {"a": 4.94, "b": 4.984, "c": 5.225, "alpha": 63.48, "beta": 62.36, "gamma": 61.61}, "sites": [["Mg", "1a", 0, 0, 0], ["Fe", "1h", 0.5, 0.5, 0.5], ["F", "2i", 0.1473, 0.3828, 0.7374], ["F", "2i", 0.2539, 0.862, 0.2518], ["F", "2i", 0.3889, 0.7343, 0.7356]], "relaxed_in": "r²SCAN+U (U = 2.5 eV on Fe)", "starting_structure": "a calculated one from the Materials Project"}, "ground_state": {"method": "r²SCAN+U", "program": "dft", "energy_above_hull_meV_per_atom": 23}, "notes_on_the_results": {"notes": ["By their coarse meshes of k-points, the list's energies can be several meV off.", "The crystal's relaxation began in space group R-3 with 8 atoms in the primitive cell, and didn't keep that symmetry.", "Spins are opposed in all of the Fe–Fe pairs at 4.94 Å and in none at 4.98 Å. The spins form alternating (101) layers, 3.7 Å apart.", "This is the lowest state found from 13 collinear starts. The list's distances and energies, per Fe, are from rougher runs with fewer k-points, on the structure relaxed from parallel spins. With the full k-points, and relaxed only where that promised a gain, this state lies 1.8 meV per Fe below parallel spins. Relaxing this order promised next to no gain, so its structure is the one to which the parallel start relaxed. The list leaves out further states, from −0.6 up.", "The electrons with a U may settle in several states, and this is the lowest that a search found in this cell. The orbitals with a U have less symmetry than the starting structure, and the atoms were free to follow."]}}